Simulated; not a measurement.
{"formula": "Ge3TeSe2", "space_group": "P3m1", "property": "point defect", "of": {"defect": "Se on Te's site"}, "method": {"name": "DD-RSH-CAM supercell at one k-point, with the atoms held where r²SCAN+rVV10 left them after a search in PBEsol, and corrected for its size", "program": "VASP 6.6.1, with our DFT code for the band gap and the permittivities, and pydefect 0.10.1 for the correction"}, "notes": ["Charges from +2 to −2 were calculated, in a supercell of 54 atoms whose images lie 12.0 Å apart. There, at one mean-value k-point, away from Γ, VASP relaxed 15 defect structures with PBEsol, and then, with r²SCAN+rVV10, the best at each charge that the defect held. A relaxation stops, often at its first step in the second functional, once it is predicted to gain under 4 meV more in the first or 8 meV in the second, and that gain is counted. One that runs out of steps may have up to 50 meV left. The size correction (after Kumagai and Oba) uses a static permittivity of 35 to 99 by axis.", "An electron that might trap itself beside it wasn't sought. Only the nearest neighbours are listed, so longer bonds may be left out.", "The remaining notes are on the crystal's structure and ground state.", "Without spin–orbit coupling, a narrow gap in r²SCAN+rVV10 of a compound of Sb, Te, Hg or Tl can be too wide as well as too narrow.", "With spin–orbit coupling a gap in r²SCAN+rVV10 is usually too narrow, so it needn't be nearer the real one than the gap without."], "values": {"host_band_gap_eV": 0.55, "stable_charges": [0], "transition_levels": []}, "structure": {"cell": {"a": 4.007, "c": 10.456}, "sites": [["Ge", "1a", 0, 0, 0], ["Ge", "1b", "1/3", "2/3", 0.323], ["Ge", "1c", "2/3", "1/3", 0.6801], ["Te", "1a", 0, 0, 0.4702], ["Se", "1b", "1/3", "2/3", 0.8038], ["Se", "1c", "2/3", "1/3", 0.1246]], "relaxed_in": "r²SCAN+rVV10", "starting_structure": "a calculated one from the Open Quantum Materials Database"}, "ground_state": {"method": "r²SCAN+rVV10", "program": "our DFT code", "energy_above_hull_meV_per_atom": 55, "magnetic_order": "none"}, "notes_on_the_results": {"notes": ["VASP then ran DD-RSH-CAM on one of the defect's structures and on the perfect cell, with the atoms held. Those are the states that were stable in r²SCAN or might become so, and the hybrid hasn't tested any other charge. The valence-band top is the perfect cell's highest level, moved by r²SCAN's step from its k-point to the true top, and the gap of 0.6 eV is DD-RSH-CAM's by our DFT code. These values leave out spin–orbit coupling, which narrows the ground state's gap by 0.12 eV. DD-RSH-CAM's share of exact exchange falls from 100% at short range to 3% at long range, which is the inverse of the crystal's electronic permittivity, and is half way between at 0.4 Å.", "The defect is neutral at every Fermi level, with no level found in the gap. No positive state was found to be stable in the gap. No negative state was found to be stable in the gap.", "Counting from the valence-band top, the study from r²SCAN+rVV10's energies, in HSE06's gap of 0.7 eV, has no level in the gap.", "At a charge of 0, it has 6 Ge at 2.58 to 3.27 Å, where Te had 6 Ge at 2.78 to 3.19 Å."], "on_the_method": {"known_error": "This sort of defect wasn't checked systematically, but donors' levels deeper than 0.1 eV were 0.4 eV from measured ones on average, and anion vacancies' 0.2 eV."}}, "run_times": {"this_property": ["Our DFT code, r²SCAN DFPT permittivity and Born charges with their ground state (6 atoms, 243 k-points, 1,125-point k-mesh for the density and further k-points of its own for the field's response): 4.5 min on 4 vCPUs (AMD EPYC).", "Our DFT code, RPA@r²SCAN dielectric matrix at one q-point with its ground state (6 atoms, 4 k-points, 1,305 empty bands, 150 eV screening cutoff): 11 s on 16 vCPUs (AMD EPYC).", "Our DFT code, DD-RSH-CAM single point (6 atoms, 144 k-points): 50 s on 16 vCPUs (AMD EPYC).", "Our DFT code, DD-RSH-CAM's screened stand-in single point with band energies, 2 runs (6 atoms, 144 k-points): 65 s (bands at 1 k-point) and 1.9 min (bands at 5 k-points) on 16 vCPUs (AMD EPYC).", "Our DFT code, r²SCAN single point, 2 runs (6 atoms): 5 s (72 k-points) and 8 s (243 k-points) on 4 vCPUs.", "Our DFT code, r²SCAN single point with band energies (6 atoms, 192 k-points, bands at 124 k-points): 11 s on 16 vCPUs (Intel Xeon).", "Our DFT code, r²SCAN single point with band energies, 2 runs (6 atoms, 192 k-points): 6 s (bands at 15 k-points) and 14 s (bands at 39 k-points) on 4 vCPUs.", "Our DFT code, HSE06 single point with band energies, 2 runs (6 atoms, 144 k-points): 58 s (bands at 1 k-point) and 1.9 min (bands at 5 k-points) on 16 vCPUs.", "Our DFT code, r²SCAN single point with band energies (6 atoms, 144 k-points, bands at 4 k-points): 9 s on 4 vCPUs (Intel Xeon Platinum 8488C).", "Our DFT code, r²SCAN DFPT Γ-point phonons, permittivity and Born charges with their ground state (6 atoms, 243 k-points, 1,125-point k-mesh for the density and further k-points of its own for the field's response): 12 min on 4 vCPUs (Intel Xeon Platinum 8488C).", "pydefect, finite-size charge corrections, 12 runs: 2 to 3 s each on 4 vCPUs (AMD EPYC), summing to 35 s.", "Its runs, timed or not, include those on the perfect crystal, and the semilocal search for the defect's structures."]}}